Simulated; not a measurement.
{"formula": "Sr4Hf3O10", "space_group": "I4/mmm", "property": "core-level shift in X-ray photoemission", "of": {"line": "O 1s", "reference": "IrO₂, in space group 136"}, "method": {"name": "r²SCAN without spin–orbit coupling, with a core electron taken out of one atom in a supercell of 153 atoms, and the valence electrons relaxed (ΔSCF). Our own script subtracts the reference crystal's result", "program": "VASP 6.6.1, with our DFT code and pydefect 0.10.1 for a charged supercell's images", "known_error": "In our tests on 16 lines of oxides with a gap, 11 shifts were 0.4 to 1.5 eV above the measured ones, by 1.1 on average, and the others, which were Ti's and those of the narrow-gap Bi₂O₂Se, were up to 0.8 below them."}, "notes": ["The hole leaves the supercell charged. The screening part includes a correction of +0.40 eV for its periodic images, with the electrons' permittivity of 3.9 to 4.0 that our DFT code gives in r²SCAN.", "Counted from the valence band's top, as the known error's measurements of such crystals are too, a shift tells as much of that top as of the atom's charge. Counted from the Fermi level, as most spectra are, the line would lie higher by up to that top's real distance from the conduction band. The top is r²SCAN's, whose error differs between kinds of state, so a small shift between two crystals with unlike tops may be the functional's.", "The sites of O are numbered as the structure lists them, and a value without a site is the mean over its atoms.", "A positive shift is a higher binding energy than the reference's. The initial-state part is from the level's depth in the ground state, and the screening part is positive where the hole is screened less well than in the reference. Satellites, vibrations and surfaces are left out.", "The level's depth is from the crystal's own cell, and the screening part from two runs of the supercell with the same settings, with the hole and without. There the hole's atom is a species of its own, and the others may have softer PAW files.", "The reference was calculated at its measured structure.", "The remaining notes are on the crystal's structure and ground state.", "The gap in r²SCAN is typically 20 to 30% too narrow, by our tests."], "caution": "The crystal's structure or ground state is in some doubt; see the notes after the results.", "structure": {"cell": {"a": 4.112, "c": 29.121}, "sites": [["Sr", "4e", 0, 0, 0.2957], ["Sr", "4e", 0, 0, 0.4303], ["Hf", "2a", 0, 0, 0], ["Hf", "4e", 0, 0, 0.1424], ["O", "4c", 0, 0.5, 0], ["O", "4e", 0, 0, 0.0708], ["O", "4e", 0, 0, 0.2132], ["O", "8g", 0, 0.5, 0.1409]], "relaxed_in": "r²SCAN", "starting_structure": "a calculated one from the Materials Cloud three-dimensional crystals database, as copied in the data set Massive Atomic Diversity"}, "values": {"binding_energy_from_the_valence_band_top_eV": 527.84, "binding_energy_shift_eV": -2.16, "initial_state_part_eV": -3.81, "screening_part_eV": 1.64, "binding_energy_from_the_valence_band_top_by_site_eV": {"O1": 527.93, "O2": 527.76, "O3": 527.43, "O4": 528.03}, "binding_energy_shift_by_site_eV": {"O1": -2.07, "O2": -2.24, "O3": -2.57, "O4": -1.97}, "initial_state_part_by_site_eV": {"O1": -3.74, "O2": -3.87, "O3": -4.07, "O4": -3.68}, "screening_part_by_site_eV": {"O1": 1.67, "O2": 1.63, "O3": 1.5, "O4": 1.71}, "counted_from": "the valence band's top", "reference_counted_from": "the Fermi level"}, "ground_state": {"method": "r²SCAN", "program": "our DFT code", "energy_above_hull_meV_per_atom": 30, "magnetic_order": "none"}, "notes_on_the_results": {"notes": ["The remaining notes are on the crystal's structure and ground state.", "Another structure of this formula, one from the Materials Project in space group Cmce, lies 20 meV per atom below the crystal."]}, "run_times": {"this_property": ["Our DFT code, r²SCAN DFPT permittivity and Born charges with their ground state (17 atoms, 49 k-points, 49-point k-mesh for the density and further k-points of its own for the field's response): 17 s on 16 vCPUs (AMD EPYC).", "pydefect, image-charge correction: 1 s on 4 vCPUs (Intel Xeon).", "Its runs, timed or not, include those on its reference."]}}